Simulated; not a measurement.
{"formula": "Ba2(H2PO3)2(C2O4)", "space_group": "C2/c", "property": "dielectric response", "method": {"name": "r²SCAN perturbation theory for the field, and r²SCAN+rVV10 finite displacements for the vibrations, at 0 K", "program": "dft"}, "notes": ["Harmonic stretches of bonds to H lie several per cent above the real ones.", "Any group that turns in the real crystal, and would add to the static permittivity, is held here in one orientation.", "The indices and the reflectance, at normal incidence, hold well below the gap and above the vibrations, and the polarisability is by Clausius and Mossotti's relation. A single permittivity is a mean over directions, and the single index and the reflectance follow from the mean electronic permittivity. The principal indices are listed lowest first, and the birefringence is their spread.", "Tensors have x along a and y in the plane of a and b, and a Born tensor is that of the atom at its site's listed position, with a row for each direction of the field. An element's sites are numbered in the structure's order.", "The listed frequencies are harmonic, at Γ and transverse, with each degenerate set given once. Stability away from Γ wasn't calculated.", "The remaining notes are on the crystal's structure and ground state.", "The gap in r²SCAN+rVV10 is typically 20 to 30% too narrow, by our tests."], "values": {"static_permittivity": 6.23, "electronic_permittivity": 2.71, "ionic_permittivity": 3.52, "refractive_index": 1.65, "principal_refractive_indices": [1.584, 1.669, 1.686], "birefringence": 0.101, "reflectance_below_the_gap": 0.06, "electronic_polarisability_Å3_per_formula_unit": 21.2, "static_permittivity_tensor": [[6.9, 0, -0.26], [0, 5.81, 0], [-0.26, 0, 5.99]], "electronic_permittivity_tensor": [[2.82, 0, -0.03], [0, 2.51, 0], [-0.03, 0, 2.81]], "born_charges_e": [{"site": "Ba", "mean": 2.77, "tensor": [[2.72, -0.1, 0.11], [-0.18, 2.77, -0.04], [0.04, -0.04, 2.84]]}, {"site": "H1", "mean": -0.23, "tensor": [[-0.2, -0.03, -0.02], [-0.05, -0.21, -0.06], [-0.02, -0.04, -0.26]]}, {"site": "H2", "mean": 0.79, "tensor": [[0.56, 0.25, -0.6], [0.19, 0.62, -0.51], [-0.34, -0.43, 1.2]]}, {"site": "C", "mean": 1.59, "tensor": [[2.73, 0.68, 0.33], [0.67, 0.6, 0.18], [0.29, 0.2, 1.44]]}, {"site": "P", "mean": 2.84, "tensor": [[2.85, 0.53, -0.45], [0.37, 2.54, 0.29], [-0.56, 0.03, 3.12]]}, {"site": "O1", "mean": -1.49, "tensor": [[-1.33, -0.71, 0.26], [-0.55, -1.82, 0.19], [0.13, 0.31, -1.33]]}, {"site": "O2", "mean": -1.57, "tensor": [[-2.39, 0.28, 0.51], [0.31, -1.01, 0.09], [0.13, 0.11, -1.3]]}, {"site": "O3", "mean": -1.41, "tensor": [[-1.72, -0.45, -0.74], [-0.32, -0.78, -0.25], [-0.32, -0.24, -1.72]]}, {"site": "O4", "mean": -1.64, "tensor": [[-1.14, -0.05, -0.08], [0.03, -1.39, -0.3], [-0.09, -0.14, -2.38]]}, {"site": "O5", "mean": -1.67, "tensor": [[-2.07, -0.02, 0.69], [-0.05, -1.31, -0.09], [0.76, -0.07, -1.61]]}], "infrared_active_frequencies_cm-1": [68, 80, 97, 106, 106, 116, 134, 141, 147, 151, 151, 155, 164, 165, 175, 177, 179, 181, 194, 226, 230, 236, 366, 422, 434, 440, 450, 454, 492, 522, 527, 672, 723, 838, 860, 883, 887, 916, 945, 1041, 1043, 1070, 1070, 1077, 1077, 1162, 1195, 1256, 1276, 1320, 1457, 1611, 1612, 2499, 2504, 2891, 2942], "permittivity_that_each_adds": [0.0, 0.05, 0.03, 0.02, 0.27, 0.41, 0.42, 0.02, 0.4, 0.04, 0.3, 0.0, 0.13, 0.17, 0.05, 0.0, 0.08, 0.17, 0.0, 0.06, 0.07, 0.14, 0.01, 0.06, 0.01, 0.0, 0.02, 0.02, 0.01, 0.05, 0.05, 0.01, 0.06, 0.0, 0.0, 0.0, 0.04, 0.02, 0.0, 0.01, 0.0, 0.02, 0.0, 0.03, 0.01, 0.08, 0.0, 0.02, 0.01, 0.02, 0.0, 0.0, 0.06, 0.0, 0.0, 0.04, 0.01], "other_optical_frequencies_cm-1": [62, 64, 71, 85, 94, 95, 107, 117, 117, 122, 133, 141, 143, 150, 155, 156, 163, 164, 170, 181, 194, 201, 215, 223, 226, 359, 419, 432, 438, 440, 450, 486, 552, 554, 672, 738, 837, 855, 878, 884, 906, 934, 1040, 1043, 1064, 1067, 1068, 1076, 1169, 1176, 1267, 1268, 1333, 1457, 1609, 1619, 2502, 2506, 2888, 2910], "highest_polar_longitudinal_frequency_cm-1": 2960}, "structure": {"cell": {"a": 12.338, "b": 7.861, "c": 11.084, "beta": 114.8}, "sites": [["Ba", "8f", 0.21, 0.2086, 0.1832], ["H", "8f", 0.0103, 0.4808, 0.8785], ["H", "8f", 0.0658, 0.1764, 0.5099], ["C", "8f", 0.0109, 0.1406, 0.8241], ["P", "8f", 0.111, 0.4158, 0.4387], ["O", "8f", 0.0509, 0.2319, 0.4224], ["O", "8f", 0.0787, 0.107, 0.6519], ["O", "8f", 0.1123, 0.1818, 0.9072], ["O", "8f", 0.1747, 0.4619, 0.5835], ["O", "8f", 0.1811, 0.4237, 0.3556]], "relaxed_in": "r²SCAN+rVV10", "starting_structure": "a measured one from the Crystallography Open Database"}, "ground_state": {"method": "r²SCAN+rVV10", "program": "dft", "energy_above_hull_meV_per_atom": 148, "magnetic_order": "none"}, "notes_on_the_results": {"notes": ["Of the 3.52 that the ions add to the mean permittivity, 0.42 comes from the vibration at 134 cm⁻¹ (kinetic energy 58% O and 29% Ba), 0.41 from that at 116 cm⁻¹ (49% O and 36% Ba) and 0.40 from that at 147 cm⁻¹ (63% Ba and 29% O). The lowest vibration that adds 0.1 or more is at 106 cm⁻¹ (41% O, 35% Ba and 21% P), and adds 0.27. The polar vibrations' mean frequency, weighted by what each adds and taken over inverse squares, is 157 cm⁻¹. That leaves out those under 106 cm⁻¹, which together add only 0.10.", "The lowest optical vibration's kinetic energy is 71% Ba and 21% O, and the highest one's 93% H.", "The structure's symmetry forbids piezoelectricity."], "on_the_method": {"known_error": "In our tests against measurements, in r²SCAN, electronic permittivities of main-group and closed-shell compounds were typically 4% too high (65 crystals), and static ones under 20 were 4% off (85, mostly measured at room temperature), but no tested crystal was molecular or hydrogen-bonded."}}, "run_times": {"this_property": ["r²SCAN+rVV10 finite-difference Γ-point phonons with their ground state (40 atoms, 24 k-points): 4.5 min on 16 vCPUs (AMD EPYC).", "r²SCAN DFPT permittivity and Born charges with their ground state (40 atoms, 24 k-points, further k-points of its own for the field's response): 15 s on 16 vCPUs (AMD EPYC).", "Together these used 76 vCPU-minutes."]}}